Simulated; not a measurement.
{"formula": "Sc2AlSi2", "space_group": "Immm", "property": "relaxed structure and formation energy", "method": {"name": "r²SCAN", "program": "dft", "known_error": "On alloys and other crystals with few anions or none in our tests, it missed measured formation enthalpies by 0.05 eV per atom and volumes by 1.5% on average. Its competing phases and elements may have used any of our builds. Put on one zero, their energies agreed within 0.13 meV per atom in nine of ten, but about one magnetic run in fifty ended in another state."}, "notes": ["A learned potential took the relaxation's first steps, and DFT finished it. No distortion of lower symmetry was looked for, except any that an order of spins or orbitals brings, so the crystal may be unstable against one.", "The hull is built from a list of measured and predicted phases of these elements, in the same method. Most of those were relaxed by a learned potential and then loosely by DFT, which in a few left the potential's cell as it was.", "In our tests the cohesive energies of 22 transition metals missed by 0.4 eV per atom on average, and a compound carries its elements' errors in proportion.", "The states at the Fermi level are averaged over about 0.1 eV.", "The formation energy is relative to hcp Sc (ferromagnetic in r²SCAN, unlike the real metal; the moments lower that metal by about 40 meV per Sc atom), fcc Al and diamond Si."], "values": {"formation_energy_eV_per_atom": -0.728, "energy_above_hull_meV_per_atom": 11, "cohesive_energy_eV_per_atom": 4.92, "band_gap_eV": 0.0, "states_at_fermi_level_per_eV_per_atom": 0.47, "unenhanced_sommerfeld_coefficient_mJ_per_K2_per_mol_of_atoms": 1.11, "density_g_per_cm3": 3.29, "volume_Å3_per_atom": 17.49, "magnetic_order": "none", "dimensions_of_bonding": 3, "is_polar": false, "nearest_neighbours_Å": {"Si–Si": 2.34, "Al–Si": 2.53, "Sc–Si": 2.84}, "neighbours": {"Sc": "6 Si at 2.84 Å, 4 Al (2 at 3.07 and 2 at 3.23 Å) and 5 Sc (1 at 3.37 and 4 at 3.45 Å)", "Al": "4 Si at 2.53 Å and 8 Sc (4 at 3.07 and 4 at 3.23 Å)", "Si": "1 Si at 2.34 Å, 2 Al at 2.53 Å and 6 Sc at 2.84 Å"}, "shortest_distances_of_other_pairs_Å": {"Al–Al": 3.93}, "lowest_mixture_of_other_formulas": [{"formula": "ScSi", "space_group": "Cmcm", "share_of_atoms": 0.533, "formation_energy_eV_per_atom": -0.87, "structure_is_from": "the Materials Project"}, {"formula": "Sc2Al3Si2", "space_group": "C2/m", "share_of_atoms": 0.467, "formation_energy_eV_per_atom": -0.537, "structure_is_by_analogy": true}], "energy_above_that_mixture_meV_per_atom": -14}, "structure": {"cell": {"a": 3.933, "b": 5.509, "c": 8.074}, "sites": [["Sc", "4i", 0, 0, 0.2914], ["Al", "2b", 0, 0.5, 0.5], ["Si", "4g", 0, 0.2879, 0]], "relaxed_in": "r²SCAN", "before_relaxation": {"source": "a calculated one from the Alexandria database", "space_group": "Immm", "cell": {"a": 3.963, "b": 5.478, "c": 8.093}, "sites": [["Sc", "4i", 0, 0, 0.2921], ["Al", "2b", 0, 0.5, 0.5], ["Si", "4g", 0, 0.2873, 0]]}}, "notes_on_the_results": {"notes": ["The crystal lies 11 meV per atom above another structure of this formula, one from the Materials Project in space group P4/mbm. That structure has a formation energy of −0.739 eV per atom and 17.3 Å³ per atom, and is listed with 10 atoms in its primitive cell. On its own mesh of k-points, that structure's gap is zero in r²SCAN. The Materials Project or the COD lists a sample in that space group.", "The relaxed crystal is itself among the listed phases, one built by analogy with a form of Lu₂AlSi₂.", "No lower state came from starting with parallel spins."]}, "run_times": {"relaxation_and_ground_state": ["The learned potential PET-MAD, first guess at the structure, which DFT may not use (5 atoms): 13 s on 4 vCPUs (Intel Xeon).", "r²SCAN single point, 5 runs (5 atoms): from 6 s (128 k-points, spin-polarised) to 13 s (576 k-points, spin-polarised, light settings) on 4 vCPUs (Intel Xeon), summing to 46 s.", "r²SCAN relaxation (5 atoms, 576 k-points, 6 steps): 18 s on 4 vCPUs (Intel Xeon).", "r²SCAN single point with band energies (5 atoms, 576 k-points, bands at 356 k-points): 16 s on 4 vCPUs (Intel Xeon).", "Together these used 6.2 vCPU-minutes."]}}